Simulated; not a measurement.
{"material": "amorphous SiO₂/largely crystalline HfO₂ with an oxide layer of 50% C and 50% Gd", "family": "dipole layers between amorphous silica and largely crystalline hafnia", "design": {"dopant": "Gd", "codopant": "C", "share": 50}, "added_cations_1e14_per_cm2": {"C": 3.63, "Gd": 3.63}, "method": "Learned potentials made this structure. NEP89 quenched the two films, and PET-MAD relaxed them, and then, with every mass set to 25 u, melted the middle of the stack at 5000 K, held it at 3200 K for 4.5 ps, cooled it to 1400 K in 9 ps and then to 100 K, and relaxed it. r²SCAN in VASP at 420 eV (PAW, Γ point, dipole correction) then relaxed it for up to 12 steps, towards 0.12 eV/Å. Atoms tagged 0 stayed where the potentials put them, and those tagged 2 moved as one body. A threshold shift is the vacuum step of a blank, which is the same stack with a layer of HfO₂, less this stack's. The learned potential is poor for open 4f shells, so it melted Y in place of Gd, and only the DFT relaxation tells the two apart. There Gd is trivalent, with its 4f electrons held in the core, so their levels are left out of the gap. In trials with C alone, no chain of bonds joined the silica to the hafnia in 12 of 16 cells. The shift of such a cell is that of two separate faces with the oxide between them, and not of a bonded gate stack. About half of the carbon was free CO₂. Our DFT code has no PAW file of Eu, Gd or Yb with 4f in the core, so VASP calculated these cells. The undoped ones are our DFT code's.", "check_against_measurements": "This method missed its check: for six elements, differences between mean shifts were 0.32 V off, where 0.25 was allowed and predicting no change gives 0.44. That supports a large change's direction, and not its size. The other quantities are unchecked. No measured shift was compared for C. Measured with Gd alone, in other stacks: about −0.35 V from a cap of unknown dose, though +0.11 V without the gate's silicon overlayer (Caraveo-Frescas et al., Applied Physics Letters, 2012).", "limits": "There is no silicon channel, gate metal or fixed charge, and the layer was put at the interface by hand. The potentials have no explicit long-range electrostatics. PET-MAD's energies favour large dipoles more than r²SCAN's do, so it probably exaggerates differences between layers. The slab's free faces can set its gap. The melt's height is fixed by an assumed volume for each oxide, which the added thickness mostly repeats.", "note": "This is one small glass. Its step scatters from glass to glass by 0.6 to 1.2 V, depending on the layer, so only the mean of many is a prediction. A state's shares are of its weight inside VASP's PAW spheres, and another division would give other shares.", "zero_of_the_shifts": "The blank only adds HfO₂ to HfO₂, which should shift nothing, yet its vacuum step lies 0.26 ± 0.05 V from that of the stack with no layer, for an unknown cause. So the zero of these shifts is unsure by about that much, and those from the blank were mostly more negative than the measured ones.", "threshold_shift_of_all_cells_V": {"mean": -0.53, "standard_error": 0.09, "cells": 125, "mean_from_the_stack_with_no_layer": -0.276}, "r2SCAN": {"vacuum_step_hafnia_less_silica_eV": 0.164, "slab_gap_eV": 3.784, "highest_filled_state_shares": {"O": 0.92, "Si": 0.0, "Hf": 0.08, "C": 0.0, "Gd": 0.0}, "lowest_empty_state_shares": {"O": 0.42, "Si": 0.2, "Hf": 0.19, "C": 0.02, "Gd": 0.16}, "threshold_shift_V": -1.688, "largest_force_left_eV_per_angstrom": 0.182, "dopants": {"C": {"effective_coordination_number": 2.45, "oxygen_bond_angstrom": 1.227, "share_of_its_oxygens_on_Si": 0.1, "share_of_its_oxygens_on_Hf": 0.5}, "Gd": {"effective_coordination_number": 5.1, "oxygen_bond_angstrom": 2.272, "share_of_its_oxygens_on_Si": 0.39, "share_of_its_oxygens_on_Hf": 0.61}}, "Si_O_Si_bridges": 45, "oxygens_on_one_Si": 6, "O_O_bonds": 0}, "structure_from_the_learned_potentials": {"cell_angstrom": [10.5, 10.5, 30.0], "elements": "O Si Si O O O Si O O O O Si O Si Si O Si Si O O O Si Si O O O O O O O O O Si O O O Si Si O O O Si O O O O Si O Si O Si O O O O Si O O Si Si O O Si Si O O Si O Si O O O Hf O O Hf O O Hf O O O Hf Hf Hf O O Hf O O Hf O O Hf O O O Hf O O O O O O Hf Hf O O O O O O O O O O O Hf Hf O O O O O O Hf Hf O O Hf O O Hf Hf Hf O O O O Hf O Hf Hf Hf C O O O Gd O O O O O O C Gd O O O C O C Gd O Gd", "tags": "1101111001111010111110111011011110010100000000110000011001111100100100001221221122211221221112221111111221112112122212211121221222112222211112211111111111111111111111", "positions_angstrom": [[1.753, 2.649, 9.617], [1.907, 8.192, 9.528], [0.545, 3.571, 8.952], [10.352, 2.716, 12.658], [10.288, 4.316, 10.163], [7.765, 2.455, 12.029], [4.24, 3.612, 12.997], [4.433, 6.752, 5.365], [5.133, 9.379, 5.861], [8.265, 9.632, 10.574], [4.859, 5.512, 9.597], [9.458, 5.477, 10.922], [9.036, 0.361, 12.791], [8.955, 9.348, 7.002], [5.526, 8.868, 13.564], [5.259, 4.156, 5.421], [0.375, 7.749, 12.059], [8.392, 9.499, 12.195], [1.614, 8.008, 12.99], [4.515, 2.133, 9.696], [8.287, 5.013, 11.953], [8.358, 6.497, 8.255], [3.867, 10.047, 11.259], [5.732, 4.043, 12.483], [3.211, 3.398, 11.694], [4.256, 7.725, 7.802], [8.884, 6.494, 9.799], [0.105, 6.094, 11.931], [6.817, 6.023, 8.179], [4.918, 8.597, 17.192], [9.424, 8.3, 12.549], [6.974, 9.211, 12.935], [5.657, 0.945, 9.43], [9.848, 2.943, 7.978], [9.446, 10.3, 8.216], [4.274, 9.649, 12.793], [4.066, 5.213, 5.799], [3.073, 2.274, 10.5], [5.896, 3.523, 7.831], [5.955, 1.586, 5.906], [10.474, 4.151, 5.688], [6.244, 3.152, 6.286], [1.408, 8.662, 8.039], [2.59, 8.597, 5.798], [10.284, 9.016, 6.076], [8.441, 7.936, 7.576], [7.129, 3.884, 11.682], [9.627, 1.366, 10.443], [6.064, 0.06, 6.52], [7.864, 3.404, 6.099], [1.165, 8.214, 6.506], [2.559, 4.74, 5.352], [1.379, 4.453, 7.855], [7.266, 1.217, 9.369], [2.895, 0.856, 11.287], [1.242, 4.994, 6.303], [0.971, 6.608, 6.334], [2.496, 6.667, 9.38], [9.263, 1.778, 12.01], [8.671, 0.374, 9.575], [5.31, 10.385, 10.602], [6.942, 4.036, 10.082], [9.262, 3.897, 6.763], [3.867, 6.323, 8.592], [3.103, 8.996, 10.294], [5.434, 0.229, 8.019], [4.122, 8.143, 6.204], [0.626, 8.228, 10.514], [6.134, 4.733, 8.893], [9.126, 5.378, 7.405], [7.634, 10.082, 6.362], [3.843, 5.244, 7.398], [2.061, 0.196, 20.487], [5.601, 7.707, 22.832], [5.6, 10.43, 22.638], [4.071, 7.57, 19.255], [9.1, 7.706, 22.83], [7.352, 5.22, 24.593], [1.357, 6.196, 16.95], [7.478, 3.096, 15.48], [9.103, 10.43, 22.639], [0.35, 2.78, 24.643], [9.1, 3.928, 24.22], [9.132, 4.88, 20.587], [4.051, 2.368, 18.851], [3.85, 5.221, 24.593], [9.099, 2.456, 22.83], [3.207, 4.05, 15.876], [3.85, 8.029, 24.645], [7.35, 2.779, 24.648], [9.167, 0.112, 20.332], [0.28, 1.113, 21.072], [7.678, 6.576, 20.992], [9.102, 9.177, 24.222], [0.351, 8.029, 24.645], [0.351, 10.471, 24.596], [7.37, 4.019, 20.703], [1.975, 5.219, 20.456], [5.731, 6.331, 18.928], [1.913, 4.208, 17.445], [8.78, 9.488, 15.981], [5.29, 0.864, 18.766], [3.312, 6.119, 16.301], [0.35, 5.221, 24.593], [2.101, 3.927, 24.22], [7.408, 7.485, 19.343], [3.912, 6.452, 20.927], [5.938, 8.636, 19.92], [7.35, 10.47, 24.596], [3.897, 1.219, 20.999], [0.71, 9.556, 19.532], [9.102, 5.18, 22.636], [3.573, 3.912, 20.318], [2.101, 10.43, 22.638], [5.601, 5.181, 22.637], [5.601, 2.456, 22.833], [8.683, 9.009, 19.068], [5.601, 3.927, 24.22], [7.35, 6.592, 23.12], [2.312, 6.55, 18.883], [3.432, 9.178, 15.612], [0.277, 6.262, 21.055], [2.101, 2.455, 22.83], [8.829, 5.972, 18.677], [3.851, 2.78, 24.646], [3.85, 1.34, 23.121], [5.542, 4.767, 20.298], [7.351, 8.029, 24.647], [2.1, 5.181, 22.637], [2.101, 9.177, 24.221], [0.417, 3.971, 19.954], [3.515, 9.3, 20.049], [0.35, 6.591, 23.119], [5.602, 9.177, 24.222], [0.349, 1.341, 23.12], [2.1, 7.707, 22.829], [3.85, 10.471, 24.596], [9.512, 0.969, 18.591], [3.708, 2.295, 16.8], [10.482, 9.728, 17.707], [5.487, 3.687, 18.686], [7.35, 1.341, 23.122], [3.85, 6.592, 23.119], [5.481, 10.492, 20.464], [9.187, 4.976, 17.859], [1.0, 0.586, 16.682], [5.576, 4.374, 15.806], [3.421, 4.841, 13.744], [1.101, 4.26, 13.39], [5.616, 9.411, 15.202], [0.58, 8.016, 16.953], [1.737, 2.952, 14.997], [5.107, 7.356, 13.663], [8.895, 3.818, 18.244], [9.891, 5.232, 16.85], [4.642, 9.033, 16.063], [2.721, 1.024, 15.348], [4.198, 2.436, 14.082], [7.893, 7.392, 15.556], [7.356, 0.775, 20.899], [6.527, 3.717, 15.648], [1.215, 5.76, 14.946], [8.339, 8.433, 15.744], [0.459, 2.578, 18.065], [2.121, 1.588, 19.069], [3.059, 7.081, 14.302]]}, "structure_after_r2SCAN": {"cell_angstrom": [10.5, 10.5, 30.0], "elements": "O Si Si O O O Si O O O O Si O Si Si O Si Si O O O Si Si O O O O O O O O O Si O O O Si Si O O O Si O O O O Si O Si O Si O O O O Si O O Si Si O O Si Si O O Si O Si O O O Hf O O Hf O O Hf O O O Hf Hf Hf O O Hf O O Hf O O Hf O O O Hf O O O O O O Hf Hf O O O O O O O O O O O Hf Hf O O O O O O Hf Hf O O Hf O O Hf Hf Hf O O O O Hf O Hf Hf Hf C O O O Gd O O O O O O C Gd O O O C O C Gd O Gd", "tags": "1101111001111010111110111011011110010100000000110000011001111100100100001221221122211221221112221111111221112112122212211121221222112222211112211111111111111111111111", "positions_angstrom": [[1.751, 2.632, 9.578], [1.925, 8.217, 9.522], [0.545, 3.571, 8.952], [10.439, 2.718, 12.587], [10.338, 4.346, 10.161], [7.846, 2.469, 11.983], [4.37, 3.596, 12.845], [4.433, 6.752, 5.365], [5.133, 9.379, 5.861], [8.318, 9.657, 10.525], [4.855, 5.499, 9.596], [9.522, 5.527, 10.905], [9.155, 0.368, 12.735], [8.955, 9.348, 7.002], [5.616, 8.913, 13.453], [5.259, 4.156, 5.421], [0.405, 7.808, 12.045], [8.458, 9.536, 12.141], [1.629, 8.109, 12.974], [4.529, 2.146, 9.646], [8.373, 5.034, 11.932], [8.358, 6.497, 8.255], [3.881, 10.072, 11.228], [5.821, 4.099, 12.33], [3.247, 3.457, 11.582], [4.256, 7.725, 7.802], [8.922, 6.521, 9.779], [0.182, 6.157, 11.877], [6.817, 6.023, 8.179], [5.177, 8.513, 17.009], [9.429, 8.3, 12.514], [7.015, 9.327, 12.808], [5.678, 0.965, 9.415], [9.848, 2.943, 7.978], [9.446, 10.3, 8.216], [4.281, 9.656, 12.755], [4.066, 5.213, 5.799], [3.084, 2.287, 10.443], [5.896, 3.523, 7.831], [5.955, 1.586, 5.906], [10.474, 4.151, 5.688], [6.244, 3.152, 6.286], [1.408, 8.662, 8.039], [2.59, 8.597, 5.798], [10.284, 9.016, 6.076], [8.441, 7.936, 7.576], [7.238, 3.903, 11.618], [9.669, 1.4, 10.386], [6.064, 0.06, 6.52], [7.864, 3.404, 6.099], [1.165, 8.214, 6.506], [2.559, 4.74, 5.352], [1.379, 4.453, 7.855], [7.284, 1.241, 9.336], [2.898, 0.872, 11.23], [1.242, 4.994, 6.303], [0.971, 6.608, 6.334], [2.501, 6.68, 9.386], [9.34, 1.789, 11.968], [8.693, 0.41, 9.548], [5.333, 10.418, 10.592], [7.047, 4.062, 10.017], [9.262, 3.897, 6.763], [3.867, 6.323, 8.592], [3.146, 9.01, 10.253], [5.434, 0.229, 8.019], [4.122, 8.143, 6.204], [0.651, 8.3, 10.502], [6.134, 4.733, 8.893], [9.126, 5.378, 7.405], [7.634, 10.082, 6.362], [3.843, 5.244, 7.398], [2.259, 0.129, 20.075], [5.808, 7.667, 22.401], [5.806, 10.39, 22.208], [4.26, 7.506, 18.91], [9.307, 7.666, 22.4], [7.559, 5.18, 24.162], [1.439, 6.25, 16.778], [7.398, 2.858, 15.647], [9.31, 10.39, 22.208], [0.557, 2.74, 24.212], [9.307, 3.887, 23.789], [9.326, 4.83, 20.191], [4.281, 2.293, 18.579], [4.056, 5.181, 24.163], [9.305, 2.416, 22.4], [3.295, 4.153, 15.766], [4.056, 7.989, 24.215], [7.557, 2.739, 24.218], [9.341, 0.027, 19.961], [0.481, 1.031, 20.648], [7.865, 6.531, 20.574], [9.309, 9.136, 23.791], [0.558, 7.988, 24.214], [0.558, 10.431, 24.165], [7.587, 3.972, 20.366], [2.156, 5.14, 20.073], [5.917, 6.244, 18.556], [2.05, 4.285, 17.302], [8.853, 9.54, 15.67], [5.449, 0.735, 18.35], [3.433, 6.226, 16.186], [0.556, 5.181, 24.163], [2.308, 3.886, 23.789], [7.575, 7.421, 18.931], [4.116, 6.379, 20.544], [6.126, 8.543, 19.567], [7.557, 10.429, 24.165], [4.11, 1.176, 20.57], [0.921, 9.506, 19.092], [9.309, 5.14, 22.205], [3.793, 3.877, 19.947], [2.308, 10.389, 22.208], [5.808, 5.141, 22.206], [5.808, 2.416, 22.402], [8.865, 8.936, 18.702], [5.808, 3.887, 23.79], [7.557, 6.552, 22.689], [2.428, 6.601, 18.6], [3.592, 9.148, 15.551], [0.479, 6.206, 20.637], [2.308, 2.415, 22.4], [9.046, 5.961, 18.276], [4.058, 2.74, 24.215], [4.057, 1.3, 22.691], [5.767, 4.72, 19.948], [7.558, 7.988, 24.216], [2.306, 5.14, 22.206], [2.308, 9.136, 23.79], [0.6, 3.892, 19.631], [3.721, 9.237, 19.696], [0.556, 6.551, 22.688], [5.808, 9.137, 23.791], [0.556, 1.3, 22.69], [2.307, 7.667, 22.398], [4.057, 10.43, 24.166], [9.652, 0.895, 18.214], [3.898, 2.389, 16.54], [10.614, 9.725, 17.337], [5.763, 3.555, 18.39], [7.556, 1.301, 22.691], [4.057, 6.552, 22.688], [5.68, 10.399, 20.06], [9.356, 4.913, 17.509], [1.162, 0.55, 16.33], [5.636, 4.391, 15.658], [3.629, 4.818, 13.65], [1.29, 4.247, 13.204], [5.745, 9.48, 15.055], [0.578, 7.982, 16.537], [1.933, 2.962, 14.839], [5.272, 7.382, 13.509], [9.042, 3.777, 17.954], [10.079, 5.102, 16.485], [4.825, 9.02, 15.936], [2.985, 1.02, 15.108], [4.377, 2.274, 13.715], [7.986, 7.374, 15.499], [7.542, 0.707, 20.489], [6.507, 3.592, 15.7], [1.461, 5.701, 14.797], [8.428, 8.446, 15.567], [0.628, 2.503, 17.684], [2.343, 1.512, 18.66], [3.199, 7.131, 14.171]]}, "run_times": ["melt and quench of 2 cells with the learned potential PET-MAD, 64 runs (166 atoms): 3,452 to 7,091 s each on 4 vCPUs (AMD EPYC).", "r²SCAN relaxation in VASP, 126 runs (166 atoms): 1,033 to 8,499 s each on 16 vCPUs (AMD EPYC, Intel Xeon).", "HSE06 single point in VASP, 4 runs (166 atoms): 1,476 to 3,916 s each on 16 vCPUs (AMD EPYC)."]}